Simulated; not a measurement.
{"formula": "Sb4Se3S3", "space_group": "P2_1/m", "property": "Raman spectrum", "method": {"name": "harmonic modes at Γ, from force constants by displacements in r²SCAN+rVV10, and Born charges and Raman tensors by perturbation theory in r²SCAN, with Placzek's formula for a powder's areas at 532 nm and 300 K, off resonance", "program": "The DFT code, with our own scripts for the modes, their symmetries and their areas", "known_error": "In our tests on 40 insulators, half of 110 measured Raman lines were met within 1.4%, and nine in ten within 7%; the line of largest area was the one that is measured strongest in 8 of 10 crystals (whose spectra we took from memory), and no efficiency was set against a measured one."}, "notes": ["Strongest means of largest area. Widths aren't calculated, and a narrow line may stand taller.", "Only a few kinds of bond are examined in naming a mode's motion, so it may also stretch others.", "The values leave out spin–orbit coupling.", "The remaining notes are on the crystal's structure and ground state.", "Without spin–orbit coupling, a narrow gap in r²SCAN+rVV10 of a compound of Sb, Te, Hg or Tl can be too wide as well as too narrow."], "caution": "Some of these results are doubtful; see the notes after them.", "values": {"lines_allowed_by_symmetry": 30, "strongest_line_cm-1": 311, "strongest_line_percent_of_area": 12, "strongest_line_efficiency_1e-9_per_cm_per_sr": 12000, "total_efficiency_1e-9_per_cm_per_sr": 100000, "lines": [{"frequency_cm-1": 41, "symmetry": "Bg", "area_percent_of_strongest": null, "kinetic_energy_and_motion": "Sb 90%"}, {"frequency_cm-1": 42, "symmetry": "Bg", "area_percent_of_strongest": null, "kinetic_energy_and_motion": "Sb 88%"}, {"frequency_cm-1": 44, "symmetry": "Ag", "area_percent_of_strongest": null, "kinetic_energy_and_motion": "Sb 73%, Se 23%"}, {"frequency_cm-1": 46, "symmetry": "Ag", "area_percent_of_strongest": null, "kinetic_energy_and_motion": "Sb 75%, Se 23%"}, {"frequency_cm-1": 54, "symmetry": "Bg", "area_percent_of_strongest": 24, "kinetic_energy_and_motion": "Sb 74%, Se 26%"}, {"frequency_cm-1": 58, "symmetry": "Bg", "area_percent_of_strongest": 40, "kinetic_energy_and_motion": "Sb 90%"}, {"frequency_cm-1": 65, "symmetry": "Ag", "area_percent_of_strongest": 3, "kinetic_energy_and_motion": "Sb 66%, Se 30%"}, {"frequency_cm-1": 78, "symmetry": "Ag", "area_percent_of_strongest": 16, "kinetic_energy_and_motion": "Sb 61%, Se 33%"}, {"frequency_cm-1": 90, "symmetry": "Ag", "area_percent_of_strongest": 7, "kinetic_energy_and_motion": "Sb 66%, Se 30%"}, {"frequency_cm-1": 101, "symmetry": "Ag", "area_percent_of_strongest": 1, "kinetic_energy_and_motion": "Sb 66%, Se 29%"}, {"frequency_cm-1": 105, "symmetry": "Ag", "area_percent_of_strongest": 18, "kinetic_energy_and_motion": "Se 84%"}, {"frequency_cm-1": 115, "symmetry": "Ag", "area_percent_of_strongest": 5, "kinetic_energy_and_motion": "Sb 81%"}, {"frequency_cm-1": 119, "symmetry": "Ag", "area_percent_of_strongest": 30, "kinetic_energy_and_motion": "Sb 71%, Se 17%"}, {"frequency_cm-1": 129, "symmetry": "Bg", "area_percent_of_strongest": 22, "kinetic_energy_and_motion": "Se 87%"}, {"frequency_cm-1": 132, "symmetry": "Bg", "area_percent_of_strongest": 36, "kinetic_energy_and_motion": "Se 87%"}, {"frequency_cm-1": 150, "symmetry": "Ag", "area_percent_of_strongest": 6, "kinetic_energy_and_motion": "S 63%, Sb 21%, Se 17%"}, {"frequency_cm-1": 160, "symmetry": "Bg", "area_percent_of_strongest": 72, "kinetic_energy_and_motion": "Se 69%, Sb 26%"}, {"frequency_cm-1": 163, "symmetry": "Ag", "area_percent_of_strongest": 82, "kinetic_energy_and_motion": "Se 49%, S 36%, Sb 15%"}, {"frequency_cm-1": 166, "symmetry": "Ag", "area_percent_of_strongest": 27, "kinetic_energy_and_motion": "S 45%, Se 39%, Sb 16%"}, {"frequency_cm-1": 185, "symmetry": "Ag", "area_percent_of_strongest": 17, "kinetic_energy_and_motion": "Se 56%, Sb 38%"}, {"frequency_cm-1": 186, "symmetry": "Bg", "area_percent_of_strongest": 14, "kinetic_energy_and_motion": "S 97%; stretches Sb–S"}, {"frequency_cm-1": 192, "symmetry": "Bg", "area_percent_of_strongest": 2, "kinetic_energy_and_motion": "S 94%; stretches Sb–S"}, {"frequency_cm-1": 193, "symmetry": "Ag", "area_percent_of_strongest": 32, "kinetic_energy_and_motion": "Se 41%, Sb 30%, S 29%"}, {"frequency_cm-1": 211, "symmetry": "Ag", "area_percent_of_strongest": 75, "kinetic_energy_and_motion": "Se 49%, Sb 35%, S 16%"}, {"frequency_cm-1": 219, "symmetry": "Ag", "area_percent_of_strongest": 48, "kinetic_energy_and_motion": "S 46%, Se 38%, Sb 16%"}, {"frequency_cm-1": 223, "symmetry": "Ag", "area_percent_of_strongest": 13, "kinetic_energy_and_motion": "S 56%, Se 33%"}, {"frequency_cm-1": 229, "symmetry": "Bg", "area_percent_of_strongest": 31, "kinetic_energy_and_motion": "S 92%; stretches Sb–S"}, {"frequency_cm-1": 286, "symmetry": "Ag", "area_percent_of_strongest": 90, "kinetic_energy_and_motion": "S 82%, Sb 18%; stretches Sb–S"}, {"frequency_cm-1": 311, "symmetry": "Ag", "area_percent_of_strongest": 100, "kinetic_energy_and_motion": "S 86%; stretches Sb–S"}, {"frequency_cm-1": 314, "symmetry": "Ag", "area_percent_of_strongest": 6, "kinetic_energy_and_motion": "S 86%; stretches Sb–S"}], "optical_modes_by_where_symmetry_allows_them": {"Raman": "20Ag + 10Bg", "infrared": "9Au + 18Bu"}, "mean_electronic_permittivity": 12.35}, "structure": {"cell": {"a": 11.366, "b": 3.913, "c": 11.876, "beta": 91}, "sites": [["Sb", "2e", 0.0246, 0.25, 0.3555], ["Sb", "2e", 0.4655, 0.25, 0.858], ["Sb", "2e", 0.6762, 0.25, 0.5312], ["Sb", "2e", 0.8296, 0.25, 0.0269], ["Se", "2e", 0.443, 0.25, 0.3698], ["Se", "2e", 0.697, 0.25, 0.2094], ["Se", "2e", 0.817, 0.25, 0.7128], ["S", "2e", 0.0586, 0.25, 0.8836], ["S", "2e", 0.1237, 0.25, 0.5415], ["S", "2e", 0.3784, 0.25, 0.0462]], "relaxed_in": "r²SCAN+rVV10", "starting_structure": "an ordered model of a disordered alloy, made by putting other elements into a structure from the Materials Project or the Crystallography Open Database and relaxing it with the learned potential PET-OMat"}, "ground_state": {"method": "r²SCAN+rVV10", "program": "dft", "energy_above_hull_meV_per_atom": 1, "magnetic_order": "none"}, "notes_on_the_results": {"notes": ["Its lines under 50 cm⁻¹ aren't counted among the strongest, in the shares or in the efficiencies. They lie close to the laser's own line, and their areas go nearly as the inverse square of an unsure frequency. As calculated, and in percent of the strongest line above 50 cm⁻¹, those areas are 6 at 41, 90 at 42, 15 at 44 and 78 at 46 cm⁻¹.", "The line at 286 cm⁻¹ is 90% as strong as the strongest, so a small error could make them change places.", "In the vibration at 311 cm⁻¹, with the largest move of an atom taken as 0.1 Å, the first-order changes of length include −0.03 to +0.12 Å for Sb–S (2.46 to 2.87 Å long, and changing most at 2.46).", "With a least direct gap of only 1.28 eV in r²SCAN+rVV10, the Raman strengths are rough, and in our test a gap of 1.2 eV gave ZnO the wrong strongest line. They grow fast as a gap narrows, so any error in the gap shows in them, and a laser of 2.33 eV that is near the real gap, or above it, gives other strengths, by resonance.", "The lowest frequency is too near zero to tell whether the crystal would distort, since for such a vibration a real one under 20 cm⁻¹ can't be told from an imaginary one.", "A separate calculation of its harmonic spectrum, by frozen waves, found no imaginary mode at its own wavevectors."]}, "run_times": {"this_property": ["r²SCAN+rVV10 finite-difference Γ-point phonons with their ground state, 2 runs (20 atoms): 5.5 min (48 k-points) and 16 min (162 k-points) on 16 vCPUs (AMD EPYC).", "r²SCAN DFPT permittivity and Born charges with their ground state (20 atoms, 48 k-points, further k-points of its own for the field's response): 2.4 min on 16 vCPUs (AMD EPYC).", "r²SCAN DFPT Raman tensors and χ⁽²⁾ with their ground state (20 atoms, 24 k-points, 176-point k-mesh for the density and further k-points of its own for the field's response): 21 min on 16 vCPUs (AMD EPYC).", "Together these used 12 vCPU-hours."]}}